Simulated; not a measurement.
{"formula": "Na3LiF4", "space_group": "Cmmm", "property": "spin–orbit splittings at the band edges", "method": {"name": "r²SCAN with spin–orbit coupling", "program": "dft", "known_error": "In our tests on 11 semiconductors with no atom heavier than tellurium, r²SCAN's split-off energies were typically 5% under the measured ones (in Carrier and Wei, arXiv:cond-mat/0403409), while its gaps are usually too narrow, and its spin splittings have had only one test against measurement (Sakano et al., arXiv:1205.3005)."}, "notes": ["The bands, and so the gap, were made self-consistent with spin–orbit coupling, with no atom moved.", "The crystal has an inversion, which with time reversal keeps every level twofold, so no band's spins are split.", "The remaining notes are on the crystal's structure and ground state.", "The gap of a halide in r²SCAN is typically 25 to 35% too narrow, by our tests."], "caution": "Some of these results are doubtful; see the notes after them.", "structure": {"cell": {"a": 6.331, "b": 8.919, "c": 3.159}, "sites": [["Na", "2a", 0, 0, 0], ["Na", "4f", 0.25, 0.25, 0.5], ["Li", "2b", 0.5, 0, 0], ["F", "4h", 0.2654, 0, 0.5], ["F", "4i", 0, 0.2603, 0]], "relaxed_in": "r²SCAN", "starting_structure": "a calculated one from the Alexandria database"}, "values": {"r²SCAN_gap_without_the_coupling_eV": 7.65, "r²SCAN_gap_with_the_coupling_eV": 7.63, "valence_top_at": "Γ", "conduction_bottom_at": "Γ", "valence_spin_splitting_meV": 0, "valence_spin_splitting_coefficient_α_eV_Å": 0, "conduction_spin_splitting_meV": 0, "conduction_spin_splitting_coefficient_α_eV_Å": 0}, "ground_state": {"method": "r²SCAN", "program": "dft", "energy_above_hull_meV_per_atom": 38, "magnetic_order": "none"}, "notes_on_the_results": {"notes": ["Without the coupling, the valence edge at Γ has three levels within 11 meV. With it, the second pair of levels there lies 6.6 meV lower than the first, and the third 66 meV lower. The closest fit to one threefold level has a split-off energy of 62 meV. That doesn't count as a value, since without the coupling another level lies only 259 meV beyond them, and may be among those pairs.", "Without the coupling, the conduction edge isn't a threefold level that lies clear of the other bands, so it gets no split-off energy.", "The remaining notes are on the crystal's structure and ground state.", "Learned potentials relaxed some other structures of this formula and put them higher, and DFT didn't calculate them, so one may still be lower."]}, "run_times": {"this_property": ["r²SCAN+SOC single point with band energies (8 atoms, 120 k-points, with a search for the band edges over many further k-points): 6 s on 16 vCPUs (Intel Xeon)."]}}